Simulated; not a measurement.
{"molecule": "PMe2(OSiMe3)", "what": "How dimethyl(trimethylsiloxy)phosphine ionises, takes up an electron and breaks into ions, in the gas", "formula": "C5H15OPSi", "ligands": {"Me": "methyl", "OSiMe3": "trimethylsiloxo"}, "about": "Each species is calculated as one molecule in vacuum, in its lowest form found. Molecules are chosen to fill series, and some have never been made.", "series": ["The ions of MMe2(OSiMe3), in the gas", "The ions of P(OSiMe3)X2, in the gas", "The ions of PMe2X, in the gas", "Ions by the loss of Me from MMe2(OSiMe3), in the gas", "Ions by the loss of X from P(OSiMe3)X2, in the gas", "Ions by the loss of Me from PMe2X, in the gas", "Ions by the loss of OSiMe3 from MMe2(OSiMe3), in the gas", "Ions by the loss of OSiMe3 from P(OSiMe3)X2, in the gas", "Ions by the loss of X from PMe2X, in the gas"], "method": {"program": "PySCF 2.15.1, with density fitting. Our own code converges most of its orbitals, by direct minimisation, moves the atoms, and does some of its sums in a faster order.", "structures": "Relaxed in ωB97X-D3(BJ) and def2-TZVP (def2-SVP on C and H past 12 atoms), with core potentials beyond Kr, and with diffuse s and p functions for an anion. Differences of its forces gave the harmonic vibrations. Hirshfeld's charges and spins rest on spherical, spin-restricted Hartree–Fock atoms in their ground configurations, with fractional fillings.", "search": "A neutral's shapes, conformers and spins were searched with the learned potential OrbMol-v2, and then with DFT. Each ion was relaxed in its likely spins, first in def2-SVP, from the neutral's structure, from forms that the potential proposed and, with up to 8 atoms, from stretched and bent ones. It's the lowest form that any start reached, even if its bonds changed. Other isomers weren't searched for, and may lie lower.", "energies": "Differences of single points on those structures, with all electrons and scalar relativity (X2C), in x2c-TZVPPall with diffuse s, p and d functions (on H, x2c-TZVPall with a diffuse s). Each electronic state is the lowest found in ωB97X-D3(BJ), and the other methods start from it. Open shells are unrestricted, and so is a singlet where that was found to lower it. The main method is ωB97M-V, whose VV10 term is added after convergence, and B2GP-PLYP is a double hybrid. Each species has the spin that is lowest in ωB97M-V, unless all three other functionals put another lower. PBE0, and r²SCAN more so, tend to spread a hole or an extra electron too widely, which makes such ions too stable. An anion counts only if it holds its electron, in ωB97M-V and at its own structure, since the energy of one that doesn't depends on the basis.", "CCSD(T)": "On BHandHLYP's determinant of the same state, in x2c-QZVPPall with diffuse s to f functions (on H, x2c-TZVPPall with diffuse s and p). The empty orbitals are cut to the natural ones with fillings over about 10⁻⁴, and MP2 adds the rest. The valence is correlated, with the outer core of groups 1 to 12 and the filled d shell of groups 13 and 14. It isn't extrapolated to a complete basis.", "shared_terms": "Every method's value includes the same spin–orbit shift, from two-component X2C with Boettger's screening, in a split-valence basis, with 30% exact and 70% non-collinear Slater exchange, whose spin part is scaled where a transition metal's spin would otherwise change. In tests that scaling itself lowered a state by up to 0.14 eV (2% of an ionisation energy), and which states had it isn't recorded. The shift can also miss much of a degenerate level's lowering, which matters most in small radicals of heavy metals. Adiabatic values and thresholds are for 0 K, with the same unscaled zero-point energies. Vertical ones have none. An affinity is positive where the anion lies below the neutral.", "neutrals_whose_search_was_refined_in_PBE0-D3(BJ)_in_dft": ["PMe2(OSiMe3)", "CH3", "PMe2", "OSiMe3"]}, "checks_against_measurements": ["On 58 measured vertical ionisation energies of main-group molecules (all closed-shell, and mostly halides, hydrides and organics), ωB97M-V is off by a mean of 0.14 eV (1.3%), which passes the limit of 3% that was set beforehand, as do its trends. It had no case like this one, so this counts as unchecked.", "On 34 measured adiabatic ionisation energies of main-group molecules (mostly small hydrides, halides and alkyls, and none of Ga, In, Sn or Zn), ωB97M-V is off by a mean of 0.16 eV (1.6%), which passes the limit of 3% that was set beforehand, as do its trends. It had no case like this one, so this counts as unchecked.", "On 16 measured thresholds of dissociative ionisation (of halomethanes, three hydrides and three carbonyls), ωB97M-V is off by a mean of 0.25 eV (2.1%), which passes the limit of 3% that was set beforehand, as do its trends. It had no case like this one, so this counts as unchecked.", "Vertical affinities and the other thresholds have no check of their own."], "check_of_the_search": "120 of these molecules, of up to 25 atoms, were drawn at random and calculated again from other starts, with twice the search. Of 63 main-group ones, 59 kept their ionisation energies and adiabatic affinity within 0.05 eV (about 0.5% of an ionisation energy), and in 1 a value changed by over 0.2 eV or only one search found the ion. Of 57 with a transition metal, 54 kept their ionisation energies and adiabatic affinity within 0.05 eV (about 0.5% of an ionisation energy), and in none a value changed by over 0.2 eV or only one search found the ion.", "check_in_a_second_code": "Psi4 1.11 repeated ωB97M-V's single points for 56 small molecules drawn at random, from its own first guess and with no search for the electronic state. Of 99 adiabatic ionisation energies and affinities, 88 agree within 0.02 eV (about 0.2% of an ionisation energy, or 1% of an affinity), and 9 differ by over 0.1 eV. In 8 of those Psi4's total energies are the higher, as they would be if it stopped in a higher state. The median difference is 0.3 meV. ", "ionisation": {"vertical_ionisation_energy": {"eV": {"ωB97M-V": 8.33, "PBE0-D3(BJ)": 8.12, "r²SCAN-D4": 8.0, "B2GP-PLYP-D3(BJ)": 8.25, "CCSD(T)": 8.41}, "agreement": "They agree on its sign, and span 0.41 eV (5% of ωB97M-V's).", "of_which_eV": {"spin–orbit": 0.0}}, "adiabatic_ionisation_energy": {"eV": {"ωB97M-V": 7.44, "PBE0-D3(BJ)": 7.21, "r²SCAN-D4": 7.15, "B2GP-PLYP-D3(BJ)": 7.33, "CCSD(T)": 7.5}, "agreement": "They agree on its sign, and span 0.35 eV (5% of ωB97M-V's).", "of_which_eV": {"zero-point": 0.01, "spin–orbit": 0.0}}, "the_ion's_relaxation_from_the_neutral's_structure_in_ωB97M-V_eV": -0.9, "the_orbital_that_is_emptied_in_ωB97M-V": {"percent_on": {"P 3p": 52, "O 2p": 15, "P 3s": 13, "C 2p": 9, "H 1s": 7}, "rms_radius_Å": 1.7, "without_that_electron_it_is_a": "doublet"}}, "attachment": {"notes": ["At the neutral's structure, PMe2(OSiMe3)⁻ isn't bound in these calculations, so no vertical affinity is given.", "No form of PMe2(OSiMe3)⁻ was found that holds its electron and lies less than 1 eV above PMe2(OSiMe3), in ωB97X-D3(BJ) and without zero-point energy."]}, "breaking": {"a_threshold_is": "The least energy that an electron has to bring, for two parts at rest in their lowest forms. An ion can appear later than that, since no barrier or rate of breaking is calculated, and attachment happens only at the molecule's resonances, which aren't calculated either. A negative threshold means that the step gives out energy. To break a bond into neutrals or an ion pair, an electron usually has to excite the molecule first, which can take several eV more than the energy given. Only the breaks that are listed were calculated, and another, such as one within a ligand or the loss of H2 or HX, may need less.", "breaks": [{"parts": [{"species": "PMe(OSiMe3)", "name": "methyl(trimethylsiloxo)phosphorus", "spins": {"PMe(OSiMe3)": "doublet", "PMe(OSiMe3)⁺": "singlet", "PMe(OSiMe3)⁻": "singlet"}, "in_ωB97M-V_eV": {"adiabatic ionisation energy": 6.69, "adiabatic electron affinity": 0.63}}, {"species": "CH3", "name": "methyl radical", "spins": {"CH3": "doublet", "CH3⁺": "singlet", "CH3⁻": "singlet"}, "in_ωB97M-V_eV": {"adiabatic ionisation energy": 9.74, "adiabatic electron affinity": 0.05}}], "thresholds": [{"bond dissociation energy at 0 K": "PMe2(OSiMe3) → PMe(OSiMe3) + CH3", "eV": {"ωB97M-V": 3.11, "PBE0-D3(BJ)": 2.98, "r²SCAN-D4": 2.78, "B2GP-PLYP-D3(BJ)": 2.97, "CCSD(T)": 3.07}, "agreement": "They agree on its sign, and span 0.33 eV (11% of ωB97M-V's).", "of_which_eV": {"zero-point": -0.24, "spin–orbit": 0.0}}, {"dissociative ionisation": "e⁻ + PMe2(OSiMe3) → PMe(OSiMe3)⁺ + CH3 + 2 e⁻", "eV": {"ωB97M-V": 9.8, "PBE0-D3(BJ)": 9.85, "r²SCAN-D4": 9.7, "B2GP-PLYP-D3(BJ)": 9.78, "CCSD(T)": 9.9}, "agreement": "They agree on its sign, and span 0.20 eV (2% of ωB97M-V's).", "of_which_eV": {"zero-point": -0.25, "spin–orbit": 0.0}, "dissociation_energy_of_PMe2(OSiMe3)⁺_into_these_in_ωB97M-V_eV": 2.36}, {"dissociative ionisation": "e⁻ + PMe2(OSiMe3) → PMe(OSiMe3) + CH3⁺ + 2 e⁻", "eV": {"ωB97M-V": 12.84, "PBE0-D3(BJ)": 12.97, "r²SCAN-D4": 12.94, "B2GP-PLYP-D3(BJ)": 12.75, "CCSD(T)": 12.88}, "agreement": "They agree on its sign, and span 0.22 eV (2% of ωB97M-V's).", "of_which_eV": {"zero-point": -0.2, "spin–orbit": 0.0}, "dissociation_energy_of_PMe2(OSiMe3)⁺_into_these_in_ωB97M-V_eV": 5.4}, {"dissociative attachment": "e⁻ + PMe2(OSiMe3) → PMe(OSiMe3)⁻ + CH3", "eV": {"ωB97M-V": 2.47, "PBE0-D3(BJ)": 2.49, "r²SCAN-D4": 2.31, "B2GP-PLYP-D3(BJ)": 2.45, "CCSD(T)": 2.39}, "agreement": "They agree on its sign, and span 0.18 eV (7% of ωB97M-V's).", "of_which_eV": {"zero-point": -0.28, "spin–orbit": 0.0}}, {"dissociative attachment": "e⁻ + PMe2(OSiMe3) → PMe(OSiMe3) + CH3⁻", "eV": {"ωB97M-V": 3.05, "PBE0-D3(BJ)": 3.05, "r²SCAN-D4": 2.91, "B2GP-PLYP-D3(BJ)": 3.02, "CCSD(T)": 3.02}, "agreement": "They agree on its sign, and span 0.14 eV (5% of ωB97M-V's).", "of_which_eV": {"zero-point": -0.27, "spin–orbit": 0.0}}, {"ion pair": "e⁻ + PMe2(OSiMe3) → PMe(OSiMe3)⁺ + CH3⁻ + e⁻", "eV": {"ωB97M-V": 9.75, "PBE0-D3(BJ)": 9.93, "r²SCAN-D4": 9.83, "B2GP-PLYP-D3(BJ)": 9.82, "CCSD(T)": 9.85}, "agreement": "They agree on its sign, and span 0.18 eV (2% of ωB97M-V's).", "of_which_eV": {"zero-point": -0.28, "spin–orbit": 0.0}}]}, {"parts": [{"species": "PMe2", "name": "dimethylphosphorus", "spins": {"PMe2": "doublet", "PMe2⁺": "singlet", "PMe2⁻": "singlet"}, "in_ωB97M-V_eV": {"adiabatic ionisation energy": 7.76, "adiabatic electron affinity": 0.6}}, {"species": "OSiMe3", "name": "trimethylsiloxyl radical", "spins": {"OSiMe3": "doublet", "OSiMe3⁺": "singlet", "OSiMe3⁻": "singlet"}, "in_ωB97M-V_eV": {"adiabatic ionisation energy, to OSiMe3⁺ (rearranged)": 5.95, "adiabatic electron affinity": 2.89}, "notes": ["OSiMe3⁺ has 1 stretched or broken Si–C bond (2.78 Å) and 1 new C–O contact at a bonding distance (1.45 Å).", "In the search's def2-SVP, the lowest form with the neutral's bonds is a triplet 3.8 eV higher, which may not be a minimum."]}], "thresholds": [{"bond dissociation energy at 0 K": "PMe2(OSiMe3) → PMe2 + OSiMe3", "eV": {"ωB97M-V": 4.33, "PBE0-D3(BJ)": 4.1, "r²SCAN-D4": 4.0, "B2GP-PLYP-D3(BJ)": 4.32, "CCSD(T)": 4.37}, "agreement": "They agree on its sign, and span 0.37 eV (9% of ωB97M-V's).", "of_which_eV": {"zero-point": -0.13, "spin–orbit": 0.0}}, {"dissociative ionisation": "e⁻ + PMe2(OSiMe3) → PMe2⁺ + OSiMe3 + 2 e⁻", "eV": {"ωB97M-V": 12.09, "PBE0-D3(BJ)": 12.08, "r²SCAN-D4": 12.04, "B2GP-PLYP-D3(BJ)": 12.23, "CCSD(T)": 12.31}, "agreement": "They agree on its sign, and span 0.27 eV (2% of ωB97M-V's).", "of_which_eV": {"zero-point": -0.18, "spin–orbit": 0.0}, "dissociation_energy_of_PMe2(OSiMe3)⁺_into_these_in_ωB97M-V_eV": 4.65}, {"dissociative ionisation": "e⁻ + PMe2(OSiMe3) → PMe2 + OSiMe3⁺ (rearranged) + 2 e⁻", "eV": {"ωB97M-V": 10.28, "PBE0-D3(BJ)": 10.14, "r²SCAN-D4": 10.14, "B2GP-PLYP-D3(BJ)": 10.21, "CCSD(T)": 10.37}, "agreement": "They agree on its sign, and span 0.23 eV (2% of ωB97M-V's).", "of_which_eV": {"zero-point": -0.03, "spin–orbit": 0.0}, "dissociation_energy_of_PMe2(OSiMe3)⁺_into_these_in_ωB97M-V_eV": 2.84}, {"dissociative attachment": "e⁻ + PMe2(OSiMe3) → PMe2⁻ + OSiMe3", "eV": {"ωB97M-V": 3.73, "PBE0-D3(BJ)": 3.63, "r²SCAN-D4": 3.55, "B2GP-PLYP-D3(BJ)": 3.81, "CCSD(T)": 3.74}, "agreement": "They agree on its sign, and span 0.26 eV (7% of ωB97M-V's).", "of_which_eV": {"zero-point": -0.17, "spin–orbit": 0.0}}, {"dissociative attachment": "e⁻ + PMe2(OSiMe3) → PMe2 + OSiMe3⁻", "eV": {"ωB97M-V": 1.44, "PBE0-D3(BJ)": 1.37, "r²SCAN-D4": 1.23, "B2GP-PLYP-D3(BJ)": 1.35, "CCSD(T)": 1.32}, "agreement": "They agree on its sign, and span 0.21 eV (15% of ωB97M-V's).", "of_which_eV": {"zero-point": -0.15, "spin–orbit": 0.0}}, {"ion pair": "e⁻ + PMe2(OSiMe3) → PMe2⁺ + OSiMe3⁻ + e⁻", "eV": {"ωB97M-V": 9.2, "PBE0-D3(BJ)": 9.34, "r²SCAN-D4": 9.27, "B2GP-PLYP-D3(BJ)": 9.27, "CCSD(T)": 9.26}, "agreement": "They agree on its sign, and span 0.14 eV (2% of ωB97M-V's).", "of_which_eV": {"zero-point": -0.2, "spin–orbit": 0.0}}]}], "notes": ["In ωB97M-V the lowest dissociative ionisation here is e⁻ + PMe2(OSiMe3) → PMe(OSiMe3)⁺ + CH3 + 2 e⁻, at 9.80 eV. It's the lowest in the other methods too.", "In ωB97M-V the lowest dissociative attachment here is e⁻ + PMe2(OSiMe3) → PMe2 + OSiMe3⁻, at 1.44 eV. It's the lowest in the other methods too."]}, "structures": [{"species": "PMe2(OSiMe3)", "spin": "singlet", "in_ωB97X-D3(BJ)": {"parts": [{"part": "P", "count": 1, "Hirshfeld_charge_e": 0.18}, {"part": "Me", "count": 2, "distances_Å": {"P–C": 1.83}, "Hirshfeld_charge_e": -0.03}, {"part": "OSiMe3", "count": 1, "distances_Å": {"P–O": 1.647}, "Hirshfeld_charge_e": -0.14}], "angles_degrees": {"C–P–C": [99], "C–P–O": [99]}, "zero_point_energy_eV": 5.235, "atoms_Å": "P 0.000 0.000 0.000; C -1.038 -0.888 1.217; H -1.669 -1.623 0.692; H -1.678 -0.189 1.779; H -0.392 -1.433 1.922; C -1.312 0.945 -0.856; H -1.932 1.505 -0.138; H -0.853 1.651 -1.564; H -1.948 0.251 -1.428; C 2.825 2.133 -0.592; Si 2.209 1.589 1.084; C 3.175 0.105 1.674; C 2.302 2.981 2.316; O 0.595 1.188 0.974; H 2.254 2.999 -0.962; H 3.888 2.422 -0.547; H 2.726 1.318 -1.327; H 3.080 -0.730 0.962; H 2.812 -0.239 2.656; H 4.246 0.346 1.774; H 3.344 3.314 2.453; H 1.710 3.847 1.978; H 1.913 2.666 3.297"}}, {"species": "PMe2(OSiMe3)⁺", "spin": "doublet", "⟨S²⟩_in_ωB97M-V": 0.75, "starts_relaxed": {"by the learned potential": 26, "by DFT": 3}, "in_ωB97X-D3(BJ)": {"parts": [{"part": "P", "count": 1, "Hirshfeld_charge_e": 0.51, "Hirshfeld_spin": 0.64}, {"part": "Me", "count": 2, "distances_Å": {"P–C": 1.787}, "Hirshfeld_charge_e": 0.16, "Hirshfeld_spin": 0.09}, {"part": "OSiMe3", "count": 1, "distances_Å": {"P–O": 1.538}, "Hirshfeld_charge_e": 0.18, "Hirshfeld_spin": 0.16}], "angles_degrees": {"C–P–C": [112], "C–P–O": [109, 112]}, "zero_point_energy_eV": 5.247, "atoms_Å": "P 0.000 0.000 0.000; C -1.242 -0.761 1.034; H -1.906 -1.379 0.412; H -1.825 0.035 1.528; H -0.756 -1.387 1.795; C -0.741 0.978 -1.305; H -1.311 1.803 -0.845; H 0.040 1.387 -1.961; H -1.417 0.339 -1.891; C 2.724 2.183 -0.940; Si 2.543 1.570 0.800; C 3.717 0.205 1.214; C 2.444 2.913 2.061; O 0.956 0.823 0.880; H 1.972 2.946 -1.195; H 3.714 2.655 -1.052; H 2.676 1.366 -1.679; H 3.666 -0.616 0.482; H 3.521 -0.205 2.217; H 4.750 0.590 1.207; H 3.408 3.445 2.109; H 1.666 3.651 1.811; H 2.235 2.508 3.063"}}], "run_times": ["ωB97X-D3(BJ) relaxations of a neutral species, with its vibrations, and its single points in four functionals and with spin–orbit coupling, and its ions at that structure, its Hartree–Fock orbitals and its dipole in small fields, in PySCF, 2 runs (19 to 23 atoms): 806 to 984 s each on 8 vCPUs (Intel Xeon).", "CCSD(T) in a quadruple-zeta basis, in PySCF, 3 runs (23 atoms): 763 to 9,309 s each on 32 vCPUs (AMD EPYC, Intel Xeon).", "search over the ions' shapes, conformers and spins, with the learned potential OrbMol-v2, 5 runs (4 to 23 atoms): 24 to 112 s each on 4 vCPUs (AMD EPYC).", "ωB97X-D3(BJ) relaxations of a cation, with its vibrations, and its single points in four functionals and with spin–orbit coupling, in PySCF, 2 runs (19 to 23 atoms): 771 to 1,659 s each on 8 vCPUs (AMD EPYC).", "ωB97X-D3(BJ) relaxations of an anion, in PySCF (23 atoms): 1,023 s on 8 vCPUs (AMD EPYC).", "search over shapes, conformers and spins, with the learned potential OrbMol-v2 (19 atoms): 51 s on 4 vCPUs (AMD EPYC).", "CCSD(T) in a quadruple-zeta basis, in PySCF, 6 runs (19 atoms): 454 to 7,449 s each on 16 vCPUs (AMD EPYC, Intel Xeon).", "ωB97X-D3(BJ) relaxations of an anion, with its vibrations, and its single points in four functionals and with spin–orbit coupling, in PySCF (19 atoms): 687 s on 8 vCPUs (AMD EPYC).", "ωB97X-D3(BJ) relaxations of a neutral species, with its vibrations, and its single points in four functionals and with spin–orbit coupling, and its ions at that structure, its Hartree–Fock orbitals and its dipole in small fields, in PySCF, 3 runs (4 to 14 atoms): 35 to 1,105 s each on 4 vCPUs (AMD EPYC).", "CCSD(T) in a quadruple-zeta basis, in PySCF, 6 runs (4 to 9 atoms): 9 to 168 s each on 4 vCPUs (AMD EPYC).", "ωB97X-D3(BJ) relaxations of a cation, with its vibrations, and its single points in four functionals and with spin–orbit coupling, in PySCF, 3 runs (4 to 14 atoms): 17 to 470 s each on 4 vCPUs (AMD EPYC).", "ωB97X-D3(BJ) relaxations of an anion, with its vibrations, and its single points in four functionals and with spin–orbit coupling, in PySCF, 3 runs (4 to 14 atoms): 29 to 505 s each on 4 vCPUs (AMD EPYC, Intel Xeon).", "CCSD(T) in a quadruple-zeta basis, in PySCF, 6 runs (14 atoms): 112 to 864 s each on 8 vCPUs (AMD EPYC)."]}